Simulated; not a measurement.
{"formula": "MgFe3Al9", "space_group": "C2/m", "property": "magnetic ground state among collinear orders", "method": {"name": "r²SCAN", "program": "dft", "known_error": "On metals of V to Ni other than oxides and halides in our tests, it told rightly whether a magnet has a net moment or is an antiferromagnet in 82 of 96, made strong magnets' net moments 14% too large on average, and gave moments to 13 of 22 that have no magnetic order. Its competing phases and elements may have used any of our builds. Put on one zero, their energies agreed within 0.13 meV per atom in nine of ten, but about one magnetic run in fifty ended in another state."}, "notes": ["The moments are spins alone, and a site's is that within a sphere whose radius is about 0.4 of its atom's shortest bond.", "A label such as Fe1 counts that element's sites, in the structure's order.", "Moments that are too large can reverse the polarisation's sign, as they do in iron.", "r²SCAN puts the magnetic metals Cr, Fe and Co too low in energy beside many of their compounds, so one that has been made can seem unstable, most of all where that element is among its competing phases.", "In our tests r²SCAN made most magnetic metals' net moments too large, a few by over half. A weak moment can be several times too large, and even a large one may not be real."], "caution": "Some of these results are doubtful; see the notes after them.", "values": {"magnetic_order": "ferromagnetic", "kind_of_order_is_decided_in_this_method": true, "net_moment_μB_per_formula_unit": 4.83, "magnetisation_T": 0.29, "site_moments_μB": {"Mg": -0.07, "Fe1": 1.61, "Fe2": 2.01, "Al2": -0.04, "Al3": -0.03}, "spin_polarisation_at_fermi_level_percent": -26, "list_of_orders": [{"order": "parallel spins", "energy_meV_per_magnetic_atom": 0}, {"order": "spins opposed in none of the Fe2–Fe2 pairs at 2.48 Å, half of the Fe1–Fe2 pairs at 4.39 Å and none of the Fe2–Fe2 pairs at 6.20 Å", "energy_meV_per_magnetic_atom": 17.6}, {"order": "spins opposed in none of the Fe2–Fe2 pairs at 2.48 Å, half of the Fe1–Fe2 pairs at 4.39 Å and all of the Fe2–Fe2 pairs at 6.20 Å", "energy_meV_per_magnetic_atom": 25}, {"order": "spins opposed in all of the Fe2–Fe2 pairs at 2.48 Å, all of the Fe1–Fe2 pairs at 4.39 Å and none of the Fe2–Fe2 pairs at 6.20 Å", "energy_meV_per_magnetic_atom": 211}]}, "structure": {"cell": {"a": 4.969, "b": 12.4, "c": 6.656, "beta": 110.87}, "sites": [["Mg", "2a", 0, 0, 0], ["Fe", "2d", 0, 0.5, 0.5], ["Fe", "4e", 0.25, 0.25, 0], ["Al", "2c", 0, 0, 0.5], ["Al", "8j", 0.0922, 0.3894, 0.2121], ["Al", "8j", 0.172, 0.1759, 0.3358]], "relaxed_in": "r²SCAN", "starting_structure": "a calculated one from the Alexandria database"}, "ground_state": {"method": "r²SCAN", "program": "dft", "energy_above_hull_meV_per_atom": 40}, "notes_on_the_results": {"notes": ["By their coarse meshes of k-points, the list's energies can be several meV off.", "The polarisation is averaged over about 0.1 eV, and is negative since it favours the minority spin.", "This is the lowest state found from 17 collinear starts. The list's distances and energies, per Fe, are from rougher runs with fewer k-points, on the structure relaxed from parallel spins. With the two compared states relaxed and with the full k-points, the best other state lies 15.8 meV per Fe higher. The list leaves out further states, from +29 up."]}}